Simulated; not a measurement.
{"formula": "Rb2MnCrS4", "space_group": "Fddd", "property": "altermagnetism and spin splitting", "method": {"name": "r²SCAN+rVV10", "program": "dft", "known_error": "Its classing of a given order agreed with a second analysis for all 137 antiferromagnets in our tests, so it is as sure as the calculated order and structure."}, "notes": ["These values belong to the calculated collinear order, which may well not be the real one, and another order would have others.", "The remaining notes are on the crystal's structure and ground state.", "Without a U, the gap in r²SCAN+rVV10 of a compound with moments on an open d shell can be several times too narrow.", "r²SCAN+rVV10 can choose the wrong magnetic order, or give one to a crystal that really has none."], "caution": "The crystal's structure or ground state is in some doubt; see the notes after the results.", "values": {"is_altermagnet": false, "largest_spin_moment_within_a_sphere_μB": 3.91}, "structure": {"origin_choice": 2, "cell": {"a": 5.649, "b": 13.296, "c": 23.068}, "sites": [["Rb", "16g", 0.125, 0.125, 0.446], ["Mn", "8a", 0.125, 0.125, 0.125], ["Cr", "8b", 0.125, 0.125, 0.625], ["S", "32h", 0.1002, 0.2795, 0.9287]], "relaxed_in": "r²SCAN+rVV10", "starting_structure": "a calculated one from the Alexandria database"}, "ground_state": {"method": "r²SCAN+rVV10", "program": "dft", "energy_above_hull_meV_per_atom": 49, "magnetic_order": "antiferromagnetic", "kind_of_order_is_decided_in_this_method": false}, "notes_on_the_results": {"notes": ["In the calculated order, spins are opposed in all of the Cr–Mn pairs at 2.82 Å. The real crystal's pattern can be another.", "It isn't an altermagnet, since a translation takes one spin's atoms to the other's, which makes the two spins' bands the same at every k-point. None of the orders that were searched is one.", "The remaining notes are on the crystal's structure and ground state.", "The magnetic order is undecided, since the lowest states are too close to rank with confidence."]}}